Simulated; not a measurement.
{"fragment": "CNH", "formula": "CHN", "face": "tetragonal WSi₂(112)", "about": "Part of a network of reactions for the thermal atomic layer deposition of WSi2 on itself. The slab was cut from the crystal at rev-vdW-DF2's lattice (a = 3.226, c = 7.858 Å), and is 8.4 Å thick, with its lowest 57% of atoms held and Si outermost. In rev-vdW-DF2 it had the lowest surface energy of 19 endings of 9 low-index faces that aren't polar, each in its smallest cell, at chemical potentials midway between those of the film's equilibria with its two neighbouring solids. In rev-vdW-DF2's tests of this slab with Cl, CO and an adatom, a finer k-mesh than the energies' moved an energy of adsorption by up to 0.005 eV (0.3%), a wider cell (where the site was the same) by 0.04 eV (2.4%), and more held layers by 0.09 eV (5.5%), where the percentages are of those energies' mean size. Its outer atoms shift off their symmetric places, in patterns that lie within 0.02 eV a cell of one another. The film is taken to be this form of the crystal, though it may grow in another, or be amorphous.", "method": "Plane-wave PAW DFT. rev-vdW-DF2 made the structures and vibrations, from starts that learned potentials proposed, and r²SCAN+rVV10, optB88-vdW and RPBE are single points on those structures. optB88-vdW is close kin to rev-vdW-DF2, so their agreement shows little, and RPBE has no dispersion, so it binds large fragments too weakly. A star marks what is adsorbed. Each fragment is alone in its cell on a clean face, where a film that grows is crowded and rough. Energies are electronic, with no zero-point energy unless they say so. The slab is W24Si60, with its lowest 48 atoms held, in a cell of 1.24 nm² by 25 Å, with a dipole correction. Its k-mesh is 2×2 shifted for structures and 3×3 for energies, which are extrapolated from a Gaussian smearing of 0.2 eV. Each energy had a search for lower electronic states. rev-vdW-DF2's also tested for a magnet, and the other methods have spin only where it found one. Free molecules and solids were relaxed in rev-vdW-DF2 too, in cells and meshes of their own, and each method has one cutoff for them and the slab. Atoms count as bonded within 1.22 times the sum of their covalent radii plus 0.1 Å, and hollows of different stacking aren't told apart. Wavenumbers are with the slab held still, so by the reduced mass the stretch of a bond to one of its atoms is too low, by up to about half where that atom is much the lighter.", "search": "The learned potential PET-MAD relaxed 40 starts, which were made by docking it at random sites. It then tried 16 changes to the lowest. Another learned potential relaxed 96 more starts. DFT relaxed 5 of the proposed structures.", "known_errors": ["Against 9 binding energies of H, O and small molecules on Ru, Rh and Ir, derived from measurements, the mean absolute error was 0.33 eV (29% of the mean size) in rev-vdW-DF2, 0.49 (43%) in r²SCAN+rVV10, 0.33 (29%) in optB88-vdW and 0.29 (25%) in RPBE. In rev-vdW-DF2, all of them were too strong. RPBE's error is mostly that of NH₃ and two alkanes, which it binds too weakly or not at all. In rev-vdW-DF2, 7 differences between them of over 0.2 eV (0.61 on average) were 25% off, and 100% had the right sign. So rev-vdW-DF2 missed our pass mark (0.2 eV and 25%, with differences under 50% off and 85% right in sign). Trends between faces are barely tested. No measured case had a halogen, a precursor or a large ligand, or was on Mo or a compound.", "A random 75 early fragments were searched again, about three times as hard and from another seed. In rev-vdW-DF2 that found a state over 0.1 eV lower (3% of a mean formation energy) in 6 of them, by at most 0.8 eV. The larger ones among them had had about 50 to 65 starts on PET-MAD, where later ones have 112."], "formation_energy_eV": {"reaction": "CH4(g) + NH3(g) → CNH* + 3 H2(g)", "rev-vdW-DF2": 1.9, "r²SCAN+rVV10": 2.08, "optB88-vdW": 1.88, "RPBE": 2.66, "range": "0.78 eV, 37% of their mean size (0.20 eV without RPBE)", "signs": "agree"}, "in_rev-vdW-DF2": {"bonded": "C to 2 Si and 1 W; N to 1 Si and 1 W", "bonds_to_the_slab_Å": {"C1–Si(s)": [1.86, 1.95], "C1–W(s)": [2.21], "N2–Si(s)": [1.91], "N2–W(s)": [2.25]}, "own_bonds_Å": {"C1–N2": 1.44, "N2–H3": 1.03}, "bader_charge_e": -2.11, "bader_charges_e": {"C1": -1.17, "N2": -1.33, "H3": 0.39}, "work_function_eV": {"clean": 4.63, "with_it": 4.35}, "d_band_centre_of_the_bonded_atoms_when_clean_eV": -0.31, "largest_move_of_a_slab_atom_Å": 0.88, "wavenumbers_cm-1": "318 391 461 521 650 721 1002 1231 3339", "poses_and_their_eV_above_it_on_the_structures_mesh": [["C to 2 Si and 1 W; N to 1 Si and 1 W", 0.0], ["C to 2 Si and 1 W; N to 1 Si", 0.07], ["C to 2 Si and 1 W; N to 1 Si", 0.41], ["C to 1 Si and 1 W", 0.7]], "structure_Å": "C1 0.00 0.00 0.56; N2 -0.50 -1.31 0.89; H3 0.12 -1.86 1.50; W(s) 0.16 -1.26 -1.26; Si(s) -0.89 1.34 -0.39; Si(s) 1.89 0.24 0.15; Si(s) -1.86 -2.21 -0.09"}, "doubts": ["Some of these results are doubtful; see the notes after them."], "notes_on_the_results": {"doubts": ["It moves distant atoms of the slab by up to 0.55 Å, so its energy may include a change of the face itself."]}, "run_times": ["a search for a fragment's poses with the learned potential PET-MAD (87 atoms): 173 s on 16 vCPUs (AMD EPYC).", "relaxations with a learned potential, and not DFT (87 atoms): 11 s on one shared H100.", "rev-vdW-DF2 relaxation of a slab, 6 runs (84 to 87 atoms): 26 to 114 s each on 16 vCPUs (AMD EPYC, Intel Xeon).", "rev-vdW-DF2 single point on a slab, with a search for lower electronic states, 4 runs (84 to 87 atoms): 16 to 284 s each on 16 vCPUs (AMD EPYC).", "r²SCAN+rVV10 single point on a slab, with a search for lower electronic states, 2 runs (84 to 87 atoms): 82 to 136 s each on 16 vCPUs (AMD EPYC).", "optB88-vdW single point on a slab, with a search for lower electronic states, 2 runs (84 to 87 atoms): 29 to 32 s each on 16 vCPUs (AMD EPYC).", "RPBE single point on a slab, with a search for lower electronic states, 2 runs (84 to 87 atoms): 19 to 41 s each on 16 vCPUs (AMD EPYC, Intel Xeon).", "rev-vdW-DF2 force constants of an adsorbate by finite differences in the DFT code (87 atoms): 529 s on 16 vCPUs (AMD EPYC)."]}